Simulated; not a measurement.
{"series": "The ions of WHₙF2, in the gas", "what_changes": "the number of H ligands, n", "about": "These values are gathered from the members' own records, and the series may have further members that aren't given here. A pair of members is compared in the methods that have both. The methods disagree on it if two put it in opposite orders, each by more than any stated margin, and it's otherwise too close to tell if one is within that margin. Signs are counted likewise. A percentage is null where the mean size is within the margin. Agreement between methods doesn't show that they're right.", "quantities": [{"quantity": "the vertical ionisation energy, in eV", "methods_and_checks": ["Single points in PySCF, in a triple-zeta basis with diffuse functions (quadruple zeta for CCSD(T)), on ωB97X-D3(BJ) structures, with a shared spin–orbit shift and, unless the value is vertical, zero-point energy. A member may never have been made. The check that follows covers only the members that are marked as within it. On 24 measured vertical ionisation energies of transition metals' compounds (d⁰ and d¹⁰ halides and oxides, metallocenes and two carbonyls), ωB97M-V is off by a mean of 0.22 eV (2.3%), which passes the limit of 5% that was set beforehand, as do its trends."], "members": [{"member": "WF2", "note": "The methods disagree on the spin of WF2: the singlet is lower in r²SCAN-D4, by up to 0.13 eV. The relaxed WF2 is taken as the triplet in every method. The methods disagree on the spin of WF2: the quintet is lower in r²SCAN-D4, by up to 0.09 eV. The relaxed WF2 is taken as the triplet in every method.", "ωB97M-V": 8.87, "PBE0-D3(BJ)": 8.48, "r²SCAN-D4": 8.24, "B2GP-PLYP-D3(BJ)": 8.66, "CCSD(T)": 8.62}, {"member": "WHF2", "note": "The doublet of WHF2 lies too close to its quartet to be sure of its spin.", "ωB97M-V": 8.7, "PBE0-D3(BJ)": 8.75, "r²SCAN-D4": 8.61, "B2GP-PLYP-D3(BJ)": 8.64, "CCSD(T)": 8.66}, {"member": "WH2F2", "note": "The singlet of WH2F2 lies too close to its triplet to be sure of its spin.", "ωB97M-V": 8.85, "PBE0-D3(BJ)": 8.85, "r²SCAN-D4": 8.74, "B2GP-PLYP-D3(BJ)": 8.76, "CCSD(T)": 8.77}], "agreement": {"margin": 0.05, "all methods": {"on_each_member's_sign": {"agree": 3, "disagree": 0}, "on_each_pair's_order": {"agree": 1, "disagree": 1, "too_close_to_tell": 1}}, "PBE0-D3(BJ) against ωB97M-V": {"on_each_member's_sign": {"agree": 3, "disagree": 0}, "on_each_pair's_order": {"agree": 1, "disagree": 1, "too_close_to_tell": 1}, "mean_difference": -0.113, "mean_absolute_difference_as_percent_of_the_mean_size": 1.7, "mean_absolute_difference_in_changes_between_members_as_percent_of_their_mean_size": 258.8}, "r²SCAN-D4 against ωB97M-V": {"on_each_member's_sign": {"agree": 3, "disagree": 0}, "on_each_pair's_order": {"agree": 1, "disagree": 1, "too_close_to_tell": 1}, "mean_difference": -0.277, "mean_absolute_difference_as_percent_of_the_mean_size": 3.1, "mean_absolute_difference_in_changes_between_members_as_percent_of_their_mean_size": 317.6}, "B2GP-PLYP-D3(BJ) against ωB97M-V": {"on_each_member's_sign": {"agree": 3, "disagree": 0}, "on_each_pair's_order": {"agree": 1, "disagree": 0, "too_close_to_tell": 2}, "mean_difference": -0.12, "mean_absolute_difference_as_percent_of_the_mean_size": 1.4, "mean_absolute_difference_in_changes_between_members_as_percent_of_their_mean_size": 88.2}, "CCSD(T) against ωB97M-V": {"on_each_member's_sign": {"agree": 3, "disagree": 0}, "on_each_pair's_order": {"agree": 1, "disagree": 0, "too_close_to_tell": 2}, "mean_difference": -0.123, "mean_absolute_difference_as_percent_of_the_mean_size": 1.4, "mean_absolute_difference_in_changes_between_members_as_percent_of_their_mean_size": 123.5}}}, {"quantity": "the adiabatic ionisation energy, in eV", "methods_and_checks": ["Single points in PySCF, in a triple-zeta basis with diffuse functions (quadruple zeta for CCSD(T)), on ωB97X-D3(BJ) structures, with a shared spin–orbit shift and, unless the value is vertical, zero-point energy. A member may never have been made. Each ion has the lowest form that any start reached. Other isomers weren't searched for, and may lie lower. The check that follows covers only the members that are marked as within it. On 23 measured adiabatic ionisation energies of transition metals' compounds (small oxides, carbonyls, Cp compounds and three monofluorides), ωB97M-V is off by a mean of 0.22 eV (2.9%), which passes the limit of 5% that was set beforehand, as do its trends."], "members": [{"member": "WF2", "note": "The methods disagree on the spin of WF2: the singlet is lower in r²SCAN-D4, by up to 0.13 eV. The relaxed WF2 is taken as the triplet in every method. The methods disagree on the spin of WF2: the quintet is lower in r²SCAN-D4, by up to 0.09 eV. The relaxed WF2 is taken as the triplet in every method.", "ωB97M-V": 8.76, "PBE0-D3(BJ)": 8.36, "r²SCAN-D4": 8.12, "B2GP-PLYP-D3(BJ)": 8.57, "CCSD(T)": 8.54}, {"member": "WHF2", "note": "The doublet of WHF2 lies too close to its quartet to be sure of its spin.", "ωB97M-V": 8.21, "PBE0-D3(BJ)": 8.23, "r²SCAN-D4": 8.12, "B2GP-PLYP-D3(BJ)": 8.14, "CCSD(T)": 8.19}, {"member": "WH2F2", "note": "The singlet of WH2F2 lies too close to its triplet to be sure of its spin.", "ωB97M-V": 8.32, "PBE0-D3(BJ)": 8.31, "r²SCAN-D4": 8.22, "B2GP-PLYP-D3(BJ)": 8.24, "CCSD(T)": 8.27}], "agreement": {"margin": 0.05, "all methods": {"on_each_member's_sign": {"agree": 3, "disagree": 0}, "on_each_pair's_order": {"agree": 1, "disagree": 1, "too_close_to_tell": 1}}, "PBE0-D3(BJ) against ωB97M-V": {"on_each_member's_sign": {"agree": 3, "disagree": 0}, "on_each_pair's_order": {"agree": 2, "disagree": 0, "too_close_to_tell": 1}, "mean_difference": -0.13, "mean_absolute_difference_as_percent_of_the_mean_size": 1.7, "mean_absolute_difference_in_changes_between_members_as_percent_of_their_mean_size": 76.4}, "r²SCAN-D4 against ωB97M-V": {"on_each_member's_sign": {"agree": 3, "disagree": 0}, "on_each_pair's_order": {"agree": 1, "disagree": 1, "too_close_to_tell": 1}, "mean_difference": -0.277, "mean_absolute_difference_as_percent_of_the_mean_size": 3.3, "mean_absolute_difference_in_changes_between_members_as_percent_of_their_mean_size": 100.0}, "B2GP-PLYP-D3(BJ) against ωB97M-V": {"on_each_member's_sign": {"agree": 3, "disagree": 0}, "on_each_pair's_order": {"agree": 3, "disagree": 0}, "mean_difference": -0.113, "mean_absolute_difference_as_percent_of_the_mean_size": 1.3, "mean_absolute_difference_in_changes_between_members_as_percent_of_their_mean_size": 21.8}, "CCSD(T) against ωB97M-V": {"on_each_member's_sign": {"agree": 3, "disagree": 0}, "on_each_pair's_order": {"agree": 3, "disagree": 0}, "mean_difference": -0.0967, "mean_absolute_difference_as_percent_of_the_mean_size": 1.1, "mean_absolute_difference_in_changes_between_members_as_percent_of_their_mean_size": 36.4}}}, {"quantity": "the adiabatic electron affinity, in eV", "methods_and_checks": ["Single points in PySCF, in a triple-zeta basis with diffuse functions (quadruple zeta for CCSD(T)), on ωB97X-D3(BJ) structures, with a shared spin–orbit shift and, unless the value is vertical, zero-point energy. A member may never have been made. Each ion has the lowest form that any start reached. Other isomers weren't searched for, and may lie lower. The check that follows covers only the members that are marked as within it. On 36 measured adiabatic electron affinities of transition metals' compounds (mostly oxides and carbonyls, with only two halides), ωB97M-V is off by a mean of 0.20 eV (9.8%), which passes the limit of 12% that was set beforehand, as do its trends."], "members": [{"member": "WF2", "note": "The methods disagree on the spin of WF2: the singlet is lower in r²SCAN-D4, by up to 0.13 eV. The relaxed WF2 is taken as the triplet in every method. The methods disagree on the spin of WF2: the quintet is lower in r²SCAN-D4, by up to 0.09 eV. The relaxed WF2 is taken as the triplet in every method. Its own record has more doubts.", "ωB97M-V": 0.95, "PBE0-D3(BJ)": 1.06, "r²SCAN-D4": 1.07, "B2GP-PLYP-D3(BJ)": 0.96, "CCSD(T)": 1.07}, {"member": "WHF2", "note": "The doublet of WHF2 lies too close to its quartet to be sure of its spin. The singlet of WHF2⁻ lies too close to its triplet to be sure of its spin.", "ωB97M-V": 1.19, "PBE0-D3(BJ)": 1.01, "r²SCAN-D4": 1.04, "B2GP-PLYP-D3(BJ)": 1.17, "CCSD(T)": 1.23}, {"member": "WH2F2", "note": "The singlet of WH2F2 lies too close to its triplet to be sure of its spin. The doublet of WH2F2⁻ lies too close to its quartet to be sure of its spin.", "ωB97M-V": 0.92, "PBE0-D3(BJ)": 0.92, "r²SCAN-D4": 0.87, "B2GP-PLYP-D3(BJ)": 0.87, "CCSD(T)": 0.98}], "agreement": {"margin": 0.05, "all methods": {"on_each_member's_sign": {"agree": 3, "disagree": 0}, "on_each_pair's_order": {"agree": 1, "disagree": 0, "too_close_to_tell": 2}}, "PBE0-D3(BJ) against ωB97M-V": {"on_each_member's_sign": {"agree": 3, "disagree": 0}, "on_each_pair's_order": {"agree": 1, "disagree": 0, "too_close_to_tell": 2}, "mean_difference": -0.0233, "mean_absolute_difference_as_percent_of_the_mean_size": 9.5, "mean_absolute_difference_in_changes_between_members_as_percent_of_their_mean_size": 107.4}, "r²SCAN-D4 against ωB97M-V": {"on_each_member's_sign": {"agree": 3, "disagree": 0}, "on_each_pair's_order": {"agree": 1, "disagree": 0, "too_close_to_tell": 2}, "mean_difference": -0.0267, "mean_absolute_difference_as_percent_of_the_mean_size": 10.5, "mean_absolute_difference_in_changes_between_members_as_percent_of_their_mean_size": 100.0}, "B2GP-PLYP-D3(BJ) against ωB97M-V": {"on_each_member's_sign": {"agree": 3, "disagree": 0}, "on_each_pair's_order": {"agree": 2, "disagree": 0, "too_close_to_tell": 1}, "mean_difference": -0.02, "mean_absolute_difference_as_percent_of_the_mean_size": 2.6, "mean_absolute_difference_in_changes_between_members_as_percent_of_their_mean_size": 22.2}, "CCSD(T) against ωB97M-V": {"on_each_member's_sign": {"agree": 3, "disagree": 0}, "on_each_pair's_order": {"agree": 2, "disagree": 0, "too_close_to_tell": 1}, "mean_difference": 0.0733, "mean_absolute_difference_as_percent_of_the_mean_size": 7.2, "mean_absolute_difference_in_changes_between_members_as_percent_of_their_mean_size": 29.6}}}, {"quantity": "the peak of the total cross section for ionisation by electrons, in Å²", "methods_and_checks": ["The binary-encounter-Bethe (BEB) model, on PySCF's Hartree–Fock orbitals with its threshold moved to DFT's ionisation energy, or on G₀W₀'s levels from ωB97X-D3(BJ). Both have core potentials beyond Ne. On 1 measured peak cross section of a transition metal's compound, BEB on Hartree–Fock's levels is off by 0.30 Å² (2.0%), but that is too few to judge."], "members": [{"member": "WF2", "note": "The methods disagree on the spin of WF2: the singlet is lower in r²SCAN-D4, by up to 0.13 eV. The relaxed WF2 is taken as the triplet in every method. The methods disagree on the spin of WF2: the quintet is lower in r²SCAN-D4, by up to 0.09 eV. The relaxed WF2 is taken as the triplet in every method.", "BEB on Hartree–Fock's levels": 6.32, "BEB on G₀W₀'s levels": 7.74}, {"member": "WHF2", "note": "The doublet of WHF2 lies too close to its quartet to be sure of its spin.", "BEB on Hartree–Fock's levels": 6.82, "BEB on G₀W₀'s levels": 8.09}, {"member": "WH2F2", "note": "The singlet of WH2F2 lies too close to its triplet to be sure of its spin.", "BEB on Hartree–Fock's levels": 7.03, "BEB on G₀W₀'s levels": 8.34}], "agreement": {"BEB on G₀W₀'s levels against BEB on Hartree–Fock's levels": {"on_each_member's_sign": {"agree": 3, "disagree": 0}, "on_each_pair's_order": {"agree": 3, "disagree": 0}, "mean_difference": 1.33, "mean_absolute_difference_as_percent_of_the_mean_size": 19.8, "mean_absolute_difference_in_changes_between_members_as_percent_of_their_mean_size": 21.1}}}, {"quantity": "the mean static electronic polarisability, in Å³", "methods_and_checks": ["ωB97M-V without its VV10 term, in PySCF, with all electrons in x2c-TZVPPall and diffuse functions. The polarisability is the electronic part alone, from the dipole in small static fields. The check that follows covers only the members that are marked as within it. On 16 measured polarisabilities (of hydrides, halides, three metallocenes and OsO4), ωB97M-V is off by a mean of 0.31 Å³ (3.6%), which passes the limit of 6% that was set beforehand, as do its trends."], "members": [{"member": "WF2", "note": "The methods disagree on the spin of WF2: the singlet is lower in r²SCAN-D4, by up to 0.13 eV. The relaxed WF2 is taken as the triplet in every method. The methods disagree on the spin of WF2: the quintet is lower in r²SCAN-D4, by up to 0.09 eV. The relaxed WF2 is taken as the triplet in every method.", "ωB97M-V": 7.38}, {"member": "WHF2", "note": "The doublet of WHF2 lies too close to its quartet to be sure of its spin.", "ωB97M-V": 6.37}, {"member": "WH2F2", "note": "The singlet of WH2F2 lies too close to its triplet to be sure of its spin.", "ωB97M-V": 6.32}]}]}